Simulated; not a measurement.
{"series": "HiPr-amd* (HiPr-amd is N,N'-diisopropylacetamidine, C8H18N2), on the clean faces of conductors", "what_changes": "the face", "about": "These values are gathered from the members' own records, and the series may have further members that aren't given here. A pair of members is compared in the methods that have both. The methods disagree on it if two put it in opposite orders, each by more than any stated margin, and it's otherwise too close to tell if one is within that margin. Signs are counted likewise. A percentage is null where the mean size is within the margin. Agreement between methods doesn't show that they're right.", "quantities": [{"quantity": "the energy of HiPr-amd(g) → HiPr-amd*, in eV", "methods_and_checks": ["Plane-wave PAW DFT. rev-vdW-DF2 made the structures and vibrations, from starts that learned potentials proposed, and r²SCAN+rVV10, optB88-vdW and RPBE are single points on those structures. optB88-vdW is close kin to rev-vdW-DF2, so their agreement shows little, and RPBE has no dispersion, so it binds large fragments too weakly. A star marks what is adsorbed. Each fragment is alone in its cell on a clean face, where a film that grows is crowded and rough. Energies are electronic, with no zero-point energy unless they say so. Against 9 binding energies of H, O and small molecules on Ru, Rh and Ir, derived from measurements, the mean absolute error was 0.33 eV (29% of the mean size) in rev-vdW-DF2, 0.49 (43%) in r²SCAN+rVV10, 0.33 (29%) in optB88-vdW and 0.29 (25%) in RPBE. In rev-vdW-DF2, all of them were too strong. RPBE's error is mostly that of NH₃ and two alkanes, which it binds too weakly or not at all. In rev-vdW-DF2, 7 differences between them of over 0.2 eV (0.61 on average) were 25% off, and 100% had the right sign. So rev-vdW-DF2 missed our pass mark (0.2 eV and 25%, with differences under 50% off and 85% right in sign). Trends between faces are barely tested. No measured case had a halogen, a precursor or a large ligand, or was on Mo or a compound."], "members": [{"member": "Co(0001)", "rev-vdW-DF2": -1.5, "r²SCAN+rVV10": -1.58, "optB88-vdW": -1.56, "RPBE": 1.0}, {"member": "CoAl(110)", "note": "It had the program's warning on its electronic state: unconfirmed nonmagnetic state.", "rev-vdW-DF2": -1.67, "r²SCAN+rVV10": -1.97, "optB88-vdW": -1.66, "RPBE": 0.53}, {"member": "CoSi(100)", "rev-vdW-DF2": -1.94, "r²SCAN+rVV10": -2.27, "optB88-vdW": -1.99, "RPBE": 0.15}, {"member": "CoSi₂(110)", "rev-vdW-DF2": -1.73, "r²SCAN+rVV10": -2.03, "optB88-vdW": -1.84, "RPBE": 0.37}, {"member": "CoSi₂(111)", "rev-vdW-DF2": -1.57, "r²SCAN+rVV10": -1.76, "optB88-vdW": -1.67, "RPBE": -0.07}, {"member": "Cu(111)", "rev-vdW-DF2": -1.07, "r²SCAN+rVV10": -1.36, "optB88-vdW": -1.24, "RPBE": 0.47}, {"member": "NiAl(100)", "rev-vdW-DF2": -2.76, "r²SCAN+rVV10": -3.03, "optB88-vdW": -2.9, "RPBE": -0.77}, {"member": "NiAl(110)", "rev-vdW-DF2": -1.4, "r²SCAN+rVV10": -1.47, "optB88-vdW": -1.56, "RPBE": -0.05}, {"member": "NiSi(010)", "rev-vdW-DF2": -2.32, "r²SCAN+rVV10": -2.7, "optB88-vdW": -2.42, "RPBE": -0.34}, {"member": "NiSi(111)", "rev-vdW-DF2": -2.34, "r²SCAN+rVV10": -2.68, "optB88-vdW": -2.41, "RPBE": -0.24}, {"member": "NiSi₂(111)", "rev-vdW-DF2": -1.43, "r²SCAN+rVV10": -1.59, "optB88-vdW": -1.54, "RPBE": 0.07}, {"member": "Ni₂Al₃(10-11)", "rev-vdW-DF2": -2.29, "r²SCAN+rVV10": -2.45, "optB88-vdW": -2.42, "RPBE": -0.45}, {"member": "δ-Ni₂Si(100)", "rev-vdW-DF2": -2.01, "r²SCAN+rVV10": -2.28, "optB88-vdW": -2.09, "RPBE": -0.26}, {"member": "η₂-CuAl(001)", "rev-vdW-DF2": -1.96, "r²SCAN+rVV10": -2.04, "optB88-vdW": -2.2, "RPBE": -0.18}, {"member": "θ-CuAl₂(001)", "rev-vdW-DF2": -1.85, "r²SCAN+rVV10": -2.01, "optB88-vdW": -2.02, "RPBE": -0.01}, {"member": "θ-CuAl₂(101)", "rev-vdW-DF2": -1.44, "r²SCAN+rVV10": -1.71, "optB88-vdW": -1.53, "RPBE": -0.2}], "agreement": {"margin": 0.05, "all methods but RPBE": {"on_each_member's_sign": {"agree": 16, "disagree": 0}, "on_each_pair's_order": {"agree": 101, "disagree": 3, "too_close_to_tell": 16}}, "all methods": {"on_each_member's_sign": {"agree": 8, "disagree": 6, "too_close_to_tell": 2}, "on_each_pair's_order": {"agree": 81, "disagree": 26, "too_close_to_tell": 13}}, "r²SCAN+rVV10 against rev-vdW-DF2": {"on_each_member's_sign": {"agree": 16, "disagree": 0}, "on_each_pair's_order": {"agree": 104, "disagree": 1, "too_close_to_tell": 15}, "mean_difference": -0.228, "mean_absolute_difference_as_percent_of_the_mean_size": 12.5, "mean_absolute_difference_in_changes_between_members_as_percent_of_their_mean_size": 22.6}, "optB88-vdW against rev-vdW-DF2": {"on_each_member's_sign": {"agree": 16, "disagree": 0}, "on_each_pair's_order": {"agree": 107, "disagree": 0, "too_close_to_tell": 13}, "mean_difference": -0.111, "mean_absolute_difference_as_percent_of_the_mean_size": 6.1, "mean_absolute_difference_in_changes_between_members_as_percent_of_their_mean_size": 13.0}, "RPBE against rev-vdW-DF2": {"on_each_member's_sign": {"agree": 8, "disagree": 6, "too_close_to_tell": 2}, "on_each_pair's_order": {"agree": 86, "disagree": 21, "too_close_to_tell": 13}, "mean_difference": 1.83, "mean_absolute_difference_as_percent_of_the_mean_size": 100.1, "mean_absolute_difference_in_changes_between_members_as_percent_of_their_mean_size": 77.4}}}]}